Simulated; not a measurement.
{"formula": "Y2Ta2GeSi", "space_group": "P4mm", "property": "plasma frequency and Fermi velocity", "method": {"name": "r²SCAN", "program": "The DFT code and BoltzTraP2 26.3.1", "known_error": "In our tests on 28 metals, its plasma frequencies missed the measured ones by 13% in the median and were mostly too high, most of all in the magnets Fe and FeSn, at 1.7 and 2.6 times the measured."}, "notes": ["BoltzTraP2 interpolated the bands from 400 irreducible k-points. The sums over the Fermi surface are at 300 K, without spin–orbit coupling. The plasma frequency is Drude's, unscreened. All electrons are taken to have one mean free path λ, which isn't calculated. Correlations that make electrons heavier are left out.", "These are the figures of the magnetic order that is given, and can change much with that order.", "The remaining notes are on the crystal's structure and ground state.", "r²SCAN can give a metal moments that are too large, or that the real one lacks, and can choose the wrong order."], "values": {"plasma_frequency_eV": 3.44, "rms_fermi_velocity_1e5_m_per_s": 5.52, "resistivity_times_mean_free_path_1e-16_ohm_m2": 24.3, "lowest_plasma_frequency_eV": 1.99, "highest_plasma_frequency_eV": 3.97, "resistivity_times_mean_free_path_along_best_axis_1e-16_ohm_m2": 18.6, "resistivity_times_mean_free_path_along_worst_axis_1e-16_ohm_m2": 61.4, "spin_polarisation_of_current_percent": 27}, "structure": {"cell": {"a": 3.997, "c": 7.853}, "sites": [["Y", "1a", 0, 0, 0], ["Y", "1b", 0.5, 0.5, 0.2952], ["Ta", "2c", 0.5, 0, 0.6521], ["Ge", "1a", 0, 0, 0.4083], ["Si", "1b", 0.5, 0.5, 0.8848]], "relaxed_in": "r²SCAN", "starting_structure": "a calculated one from the Open Quantum Materials Database"}, "ground_state": {"method": "r²SCAN", "program": "dft", "energy_above_hull_meV_per_atom": 45, "magnetic_order": "ferromagnetic"}, "notes_on_the_results": {"notes": ["The plasma frequency is 3.97 eV in the ab plane and 1.99 along c, with a root mean square of 3.44.", "The resistivity times λ is 18.6 × 10⁻¹⁶ Ω m² in the ab plane and 61.4 along c, with a harmonic mean of 24.3.", "The mean plasma frequency is 2.74 eV for the majority spin and 2.08 eV for the minority spin, which add in squares. In these sums the two spins have 0.20 and 0.12 states per eV and atom, with root-mean-square velocities of 5.54 and 5.48 × 10⁵ m/s. With one relaxation time, the current's spin polarisation is 27%, in favour of the majority spin."]}, "run_times": {"this_property": ["r²SCAN single point with band energies, 5 runs (6 atoms, 784 k-points, spin-polarised): from 13 s (bands at 72 k-points) to 22 s (bands at 320 k-points) on 16 vCPUs (AMD EPYC), summing to 92 s.", "BoltzTraP2, band interpolation and Boltzmann transport, 3 runs (6 atoms): from 6 s (9 bands, 72 irreducible k-points) to 6 s (8 bands, 400 irreducible k-points) on 4 vCPUs (Intel Xeon), summing to 18 s.", "Together these used 26 vCPU-minutes."]}}